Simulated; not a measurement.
{"formula": "K2CoBr6", "space_group": "R-3m", "property": "plasma frequency and Fermi velocity", "method": {"name": "r²SCAN+U+rVV10 (U = 2.3 eV on Co)", "program": "The DFT code and BoltzTraP2 26.3.1", "known_error": "In our tests on 28 metals, its plasma frequencies missed the measured ones by 13% in the median and were mostly too high, most of all in the magnets Fe and FeSn, at 1.7 and 2.6 times the measured."}, "notes": ["BoltzTraP2 interpolated the bands from 1652 irreducible k-points. The sums over the Fermi surface are at 300 K, without spin–orbit coupling. The plasma frequency is Drude's, unscreened. All electrons are taken to have one mean free path λ, which isn't calculated. Correlations that make electrons heavier are left out.", "These figures depend on the U, and this method can leave a real Mott insulator metallic.", "These are the figures of the magnetic order that is given, and can change much with that order.", "The remaining notes are on the crystal's structure and ground state.", "r²SCAN+U+rVV10 can choose the wrong magnetic order, or give one to a crystal that really has none.", "With a U, an order of the d orbitals can distort a crystal far more than it really does."], "caution": "The crystal's structure or ground state is in some doubt; see the notes after the results.", "structure": {"cell": {"a": 7.132, "c": 17.355}, "sites": [["K", "6c", 0, 0, 0.2495], ["Co", "3a", 0, 0, 0], ["Br", "18h", 0.1632, 0.8368, 0.0809]], "relaxed_in": "r²SCAN+U+rVV10 (U = 2.3 eV on Co)", "starting_structure": "a calculated one from the Alexandria database"}, "values": {"plasma_frequency_eV": 1.59, "rms_fermi_velocity_1e5_m_per_s": 2.37, "resistivity_times_mean_free_path_1e-16_ohm_m2": 50.5, "lowest_plasma_frequency_eV": 1.58, "highest_plasma_frequency_eV": 1.6, "resistivity_times_mean_free_path_along_best_axis_1e-16_ohm_m2": 50.0, "resistivity_times_mean_free_path_along_worst_axis_1e-16_ohm_m2": 50.8, "spin_polarisation_of_current_percent": 92}, "ground_state": {"method": "r²SCAN+U+rVV10", "program": "dft", "energy_above_hull_meV_per_atom": 108, "magnetic_order": "ferromagnetic", "kind_of_order_is_decided_in_this_method": false}, "notes_on_the_results": {"notes": ["The plasma frequency is 1.58 eV in the ab plane and 1.60 along c, with a root mean square of 1.59.", "The resistivity times λ is 50.8 × 10⁻¹⁶ Ω m² in the ab plane and 50.0 along c, with a harmonic mean of 50.5.", "The mean plasma frequency is 1.56 eV for the majority spin and 0.32 eV for the minority spin, which add in squares. In these sums the two spins have 0.40 and 0.09 states per eV and atom, with root-mean-square velocities of 2.55 and 1.15 × 10⁵ m/s. With one relaxation time, the current's spin polarisation is 92%, in favour of the majority spin.", "The remaining notes are on the crystal's structure and ground state.", "The crystal's structure is within 0.1 Å of space group Fm-3m.", "The crystal's relaxation began in space group Fm-3m with 9 atoms in the primitive cell, and didn't keep that symmetry.", "The magnetic order is undecided, since the orders that were compared may have ended in different structures or states.", "The crystal comes out as a metal with its U, which suits insulators: a U favours moments, and an order of charges or orbitals that would open a gap can be missed."]}, "run_times": {"this_property": ["r²SCAN+U+rVV10 single point with band energies, 10 runs (9 atoms, 484 k-points, spin-polarised): from 21 s (bands at 44 k-points) to 66 s (bands at 826 k-points) on 16 vCPUs (Intel Xeon), summing to 7.0 min.", "BoltzTraP2, band interpolation and Boltzmann transport, 5 runs (9 atoms, 14 bands): from 5 s (231 irreducible k-points) to 33 s (1,652 irreducible k-points) on 4 vCPUs (AMD EPYC), summing to 59 s.", "Together these used 1.9 vCPU-hours."]}}